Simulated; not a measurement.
{"formula": "SrMnPdGe2", "space_group": "I-4m2", "property": "magnetic ground state among collinear orders", "method": {"name": "r²SCAN", "program": "dft", "known_error": "On metals of V to Ni other than oxides and halides in our tests, it told rightly whether a magnet has a net moment or is an antiferromagnet in 82 of 96, made strong magnets' net moments 14% too large on average, and gave moments to 13 of 22 that have no magnetic order. Its competing phases and elements may have used any of our builds. Put on one zero, their energies agreed within 0.13 meV per atom in nine of ten, but about one magnetic run in fifty ended in another state."}, "notes": ["The moments are spins alone, and a site's is that within a sphere whose radius is about 0.4 of its atom's shortest bond.", "Plain r²SCAN's moments in the antiferromagnetic metals that we tested were about right where the measured ones are large, but 1 to 2 μB too high where those are about 2 μB or less. Plain r²SCAN also gives moments, small or large, to many metals that have no magnetic order."], "caution": "Some of these results are doubtful; see the notes after them.", "structure": {"cell": {"a": 4.267, "c": 10.881}, "sites": [["Sr", "2a", 0, 0, 0], ["Mn", "2c", 0, 0.5, 0.25], ["Pd", "2d", 0, 0.5, 0.75], ["Ge", "4e", 0, 0, 0.3806]], "relaxed_in": "r²SCAN", "starting_structure": "a calculated one from the Alexandria database"}, "values": {"magnetic_order": "antiferromagnetic", "kind_of_order_is_decided_in_this_method": true, "net_moment_μB_per_formula_unit": 0.0, "site_moments_μB": {"Mn": [3.8, -3.8], "Ge": [0.11, -0.11, 0.0]}, "list_of_orders": [{"order": "parallel spins", "energy_meV_per_magnetic_atom": 0}, {"order": "the ground state's order (spins opposed in half of the Mn–Mn pairs at 4.31 Å, all at 6.09 Å and half at 6.18 Å)", "energy_meV_per_magnetic_atom": 3.2}, {"order": "spins opposed in none of the Mn–Mn pairs at 4.31 Å, none at 6.09 Å and all at 6.18 Å", "energy_meV_per_magnetic_atom": 5.2}, {"order": "spins opposed in half of the Mn–Mn pairs at 4.31 Å, half at 6.09 Å and 1/4 at 6.18 Å", "energy_meV_per_magnetic_atom": 19.1}, {"order": "spins opposed in all of the Mn–Mn pairs at 4.31 Å, none at 6.09 Å and half at 6.18 Å", "energy_meV_per_magnetic_atom": 109}]}, "ground_state": {"method": "r²SCAN", "program": "dft", "energy_above_hull_meV_per_atom": 1}, "notes_on_the_results": {"notes": ["By their coarse meshes of k-points, the list's energies can be several meV off.", "Spins are opposed in half of the Mn–Mn pairs at 4.27 Å and in all at 6.03 Å. The spins form alternating (101) layers, 4.0 Å apart.", "This is the lowest state found from five collinear starts. The list's distances and energies, per Mn, are from rougher runs with fewer k-points, on the structure relaxed from parallel spins. With the two compared states relaxed and with the full k-points, this state lies 13.6 meV per Mn below parallel spins.", "By our own fit to the orders' energies, the couplings compete. So a non-collinear order, which this search leaves out, may be lower.", "In its magnetic order, a distortion strains the crystal by up to 0.3%, which is averaged out in the structure that is given."]}}